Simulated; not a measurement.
{"formula": "La3Sb", "space_group": "Pm-3m", "property": "Bader charges", "method": {"name": "r²SCAN+rVV10, with Bader's analysis of the density", "program": "our DFT code", "known_error": "In our tests on over 100 crystals, our DFT code's and VASP's mean charges of an element differed by 0.01 e in the median, and by about 0.3 e at most, in perchlorates, where our DFT code's match a calculation with all the electrons."}, "notes": ["A Bader charge is not an oxidation state: in a salt it's usually smaller, and in an alloy it also counts how the atoms share the space.", "Our own script averages the atoms' charges, and gives any maximum of the density on a bond between two like atoms of a non-metal or metalloid to those atoms.", "Electrons between the atoms, as in an electride, count as an atom's unless the density has a maximum there.", "The values leave out spin–orbit coupling."], "caution": "The crystal's structure or ground state is in some doubt; see the notes after the results.", "values": {"mean_charges_e": {"La": 0.59, "Sb": -1.78}, "mean_basin_volumes_Å3": {"La": 27.8, "Sb": 39.6}}, "structure": {"cell": {"a": 4.972}, "sites": [["La", "3c", 0, 0.5, 0.5], ["Sb", "1a", 0, 0, 0]], "relaxed_in": "r²SCAN+rVV10", "starting_structure": "a calculated one from the Alexandria database"}, "ground_state": {"method": "r²SCAN+rVV10", "program": "our DFT code", "energy_above_hull_meV_per_atom": 73, "magnetic_order": "none"}, "notes_on_the_results": {"notes": ["The remaining notes are on the crystal's structure and ground state.", "Another structure of this formula, one built by analogy with a form of Y₃Sb, in space group P4_2/n, lies 45 meV per atom below the crystal."]}, "run_times": {"this_property": ["Our DFT code, r²SCAN+rVV10 single point with Bader charges (4 atoms, 2,048 k-points): 24 s on 4 vCPUs (Intel Xeon)."]}}